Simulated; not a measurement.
{"step": "Si• + HF → Si–F + H", "site": "a dangling bond on Si, backed by two Si and one Ge (a centre of the Pb family)", "place": "0.9 Å into the Si₀.₅Ge₀.₅ from interface 1, strained Si₀.₅Ge₀.₅(001) under SiO₂", "stack": "SiO₂ on strained Si₀.₅Ge₀.₅(001)", "series": ["a molecule that passivates one dangling bond and frees an H atom (at H106, a dangling bond on Si, backed by two Si and one Ge (a centre of the Pb family)) in a stack of SiO₂ on strained Si₀.₅Ge₀.₅(001), by the molecule", "the step X• + HF → X–F + H (X is the site's own atom), at the dangling bonds in a stack of SiO₂ on strained Si₀.₅Ge₀.₅(001)", "X• + HF → X–F + H (X is the site's own atom), at the dangling bond that H106 leaves in a stack of SiO₂ on Si(001) (model 3), and in stacks of the same bonding, by the channel's share of Ge"], "model": "The clean cell has 208 atoms and is 10.9 × 10.9 Å in the plane. It repeats 18 Å of Si₀.₅Ge₀.₅ and 12 Å of amorphous SiO₂, with no vacuum. In the plane the Si₀.₅Ge₀.₅ has r²SCAN's lattice constant of Si (a = 5.444 Å). The alloy is ordered, but its atoms that bond to the film's anions are all Si, and so are those that bear H. Its band edges are those of a 16-atom cell, which in r²SCAN lay within 0.06 eV (about 10% of the gap) of the mean of six random 64-atom ones. The film is one small, fully bonded network of about 2.2 g/cm³, which stands in for the glass. The channel's atoms with one, two and three bonds to O number 2, 5 and 2 at interface 1, and 2, 5 and 0 at interface 2. The cell has the bonds of a model of SiO₂ on Si(001). That is one of 48 networks that were annealed by switching bonds under a model of springs, with six H atoms on chosen sorts of site. The learned potential PET-MAD relaxed the lowest, and r²SCAN chose among eight for a low energy, a clean gap, a small field in the channel and a usual density. The cell was aged until 47 anneals and pushes with PET-MAD proposed nothing that r²SCAN put 0.01 eV lower. r²SCAN then relaxed its atoms and its period. A real interface has many local structures, and this is only one. The disorder of so small a cell leaves a built-in field of about 0.5 V/nm in the film, in HSE06, which shifts its levels with depth.", "method": "Plane-wave PAW DFT in our DFT code, with waves that fade out about a cutoff of 510 eV and end at 561, the one k-point (¼, ¼, ¼) and 0.01 eV of Gaussian smearing. A model of springs sketched routes for this step, with its possible partners and the sides from which they meet. PET-MAD and another learned potential followed those, and proposed 5 routes. The meta-GGA r²SCAN took a single point at each one's top, and relaxed the ends of the lowest 2, with all atoms free in a fixed lattice. It ran a climbing-image nudged elastic band of five inner images on 1 of them. The screened hybrid HSE06 then relaxed that route's ends and band again. The values in the double range-separated hybrid HISS and the long-range corrected hybrid LC-ωPBE are single points on HSE06's structures. The values in r²SCAN+rVV10 and the GGA RPBE are single points on r²SCAN's structures. The periodic images of each stage's fitted dipole are removed by this study's own model of layered dielectrics. Every functional's start, top and end were solved with a search for lower electronic states. This is one step at one site of one model, and another mechanism can be lower. The energies have no vibrations, tunnelling or temperature.", "known_errors": "Against 10 measured activation energies of H₂'s reaction with dangling bonds and of the H's loss, with zero-point terms, HSE06 was 0.35 eV off on average (16% of their size). That missed our marks, but beat predicting no change between like cases. The others' mean misses were: HISS 0.36 eV (17%), r²SCAN 0.39 eV (18%). At the Si and Ge of a channel, its barriers counted from H₂ in the gas were on average 0.33 eV too low (21%), and its energies to free an H atom 0.48 eV too high (18%). Some of the measured barriers count from H₂ dissolved in the oxide, which could move that first error by 0.1 eV (6%) either way. Those are all in Si, SiGe, SiC or SiO₂, and no other material's, passivant's or step's energy was checked. In 162 cases drawn at random, a wider search from another seed found a top over 0.1 eV lower in r²SCAN for 11, by up to 1.05 eV (65% of its barrier). In 124 cases, VASP's r²SCAN barrier on the same structures differed by 0.01 eV on average (0.9%). A site alone was relaxed once from the clean stack's structure, with no search for lower forms. ", "notes": ["In HSE06 and r²SCAN the H that is given off ends bonded to Ge93, and not as a free atom.", "In HSE06 and r²SCAN the program warned that an end may lie above its minimum, which would make the barrier from it too low.", "In HSE06 and r²SCAN the path passes a well of at least 0.37 eV, so it is more than one step, and only one of its tops was climbed.", "In HSE06 and r²SCAN the path dips at least 0.37 eV under its end on that side of the top, so the barrier from that dip is higher."], "conventions": "The reaction energy is the end's less the start's. Each is this route's own local minimum, with the reactants or the products side by side, and their lowest form can lie well under it. Atoms keep their numbers in the clean stack, but for added ones and the site's own H, which follow those, and z runs across the layers. Each near atom is given in one periodic image, so a bond may cross the cell's edge. An IAO charge is an atom's charge in our DFT code's intrinsic atomic orbitals.", "bonds_in_HSE06": {"broken": ["Si87–Ge93", "F209–H210"], "formed": ["Ge93–H210", "Si100–F209"]}, "barrier_eV": {"HSE06": 1.39, "HISS": 1.52, "LC-ωPBE": 1.36, "r²SCAN": 1.3, "r²SCAN+rVV10": 1.31, "RPBE": 1.1}, "reverse_barrier_eV": {"HSE06": 1.36, "HISS": 1.51, "LC-ωPBE": 1.38, "r²SCAN": 1.38, "r²SCAN+rVV10": 1.37, "RPBE": 1.13}, "reaction_energy_eV": {"HSE06": 0.03, "HISS": 0.01, "LC-ωPBE": -0.01, "r²SCAN": -0.08, "r²SCAN+rVV10": -0.06, "RPBE": -0.02}, "eV over the neutral dangling bond alone and HF in the gas": {"start": {"HSE06": -0.12, "HISS": -0.15, "LC-ωPBE": -0.12, "r²SCAN": -0.3, "r²SCAN+rVV10": -0.46, "RPBE": 0.19}, "top": {"HSE06": 1.28, "HISS": 1.36, "LC-ωPBE": 1.25, "r²SCAN": 1.0, "r²SCAN+rVV10": 0.85, "RPBE": 1.3}, "end": {"HSE06": -0.09, "HISS": -0.15, "LC-ωPBE": -0.13, "r²SCAN": -0.38, "r²SCAN+rVV10": -0.52, "RPBE": 0.17}}, "eV over the neutral passivated site alone and a free H atom": {"start": {"HSE06": -0.45, "HISS": -0.37, "LC-ωPBE": -0.27, "r²SCAN": -0.56, "r²SCAN+rVV10": -0.64, "RPBE": -0.39}, "top": {"HSE06": 0.94, "HISS": 1.14, "LC-ωPBE": 1.09, "r²SCAN": 0.74, "r²SCAN+rVV10": 0.67, "RPBE": 0.72}, "end": {"HSE06": -0.42, "HISS": -0.37, "LC-ωPBE": -0.28, "r²SCAN": -0.64, "r²SCAN+rVV10": -0.7, "RPBE": -0.41}}, "reaction_energy_between_the_separated_parts_eV": {"HSE06": 0.33, "HISS": 0.22, "LC-ωPBE": 0.15, "r²SCAN": 0.26, "r²SCAN+rVV10": 0.19, "RPBE": 0.58}, "agreement_of_the_functionals": {"spread_of_the_barrier": "0.42 eV, or 30% of HSE06's barrier", "all_give_the_reaction_energy_one_sign": false}, "paths": {"HSE06": {"distance_along_it_angstrom": [0.0, 2.17, 4.46, 6.38, 8.65, 9.87, 11.55], "uncorrected_energy_eV": [0.0, 0.22, 0.04, 0.13, 1.39, -0.34, 0.03], "lengths_angstrom": {"Si87–Ge93": [2.41, 2.4, 2.4, 2.4, 2.41, 2.38, 3.31], "Ge93–H210": [3.75, 4.31, 5.35, 5.17, 3.05, 2.2, 1.57], "Si100–F209": [2.99, 2.85, 3.03, 2.75, 2.0, 1.62, 1.61], "F209–H210": [0.95, 0.92, 0.93, 0.93, 1.29, 2.34, 2.86]}}, "r²SCAN": {"distance_along_it_angstrom": [0.0, 2.27, 3.45, 5.72, 8.27, 9.49, 11.19], "uncorrected_energy_eV": [0.0, 0.16, 0.1, 0.08, 1.3, -0.45, -0.08], "lengths_angstrom": {"Si87–Ge93": [2.41, 2.41, 2.4, 2.4, 2.42, 2.38, 3.3], "Ge93–H210": [3.75, 4.55, 4.75, 5.52, 3.13, 2.28, 1.57], "Si100–F209": [3.03, 2.95, 2.91, 2.77, 2.11, 1.62, 1.62], "F209–H210": [0.95, 0.94, 0.95, 0.94, 1.34, 2.36, 2.85]}}}, "hydrogen's_vibrations_in_r²SCAN": {"moving_atoms_with_all_others_held": ["H210"], "harmonic_modes_per_cm": {"start": [729, 839, 3236], "top": ["1038i", 373, 1539], "end": [602, 698, 1915]}, "zero_point_energy_to_add_eV": {"barrier": {"H": -0.179, "D": -0.127}, "reverse_barrier": {"H": -0.081, "D": -0.057}, "reaction_energy": {"H": -0.099, "D": -0.07}}}, "rates": {"about": "Estimates as (kT/h) exp(−barrier/kT), with any zero-point term above, and with no entropy or tunnelling. They are for atoms that already lie as at that end, so the supply of a reactant isn't in them. A barrier under 0.15 eV has none, nor has a path with no top between its ends, or an end that is held or that lies over a dip. The isotope ratio is from the harmonic partition functions of the modes above. An error of 0.1 eV is a factor of 18 at 125 °C, and of 6 at 400 °C.", "forward at 125 °C": {"log10_per_second": {"HSE06": -2.4, "HISS": -4.1, "LC-ωPBE": -2.0, "r²SCAN": -1.3, "r²SCAN+rVV10": -1.4, "RPBE": 1.3}, "spread_in_decades": 5.4, "rate_over_that_with_D_for_every_moving_H": 4.5}, "forward at 400 °C": {"log10_per_second": {"HSE06": 4.1, "HISS": 3.1, "LC-ωPBE": 4.3, "r²SCAN": 4.8, "r²SCAN+rVV10": 4.7, "RPBE": 6.3}, "spread_in_decades": 3.2, "rate_over_that_with_D_for_every_moving_H": 2.5}}, "electrons_in_HSE06": {"gap of Si₀.₅Ge₀.₅, eV": 0.74, "start": {"iao_charges": {"F209": -0.52, "H210": 0.45, "Si100": -0.02}, "hirshfeld_spins": {"Si100": 0.55}, "localised orbitals over the valence edge of Si₀.₅Ge₀.₅": [{"eV": 0.88, "spin": "down", "filling": 0.0, "largest_shares": {"Si100": 0.35, "Si92": 0.06}}]}, "top": {"iao_charges": {"F209": -0.49, "H210": 0.21, "Si100": 0.24}, "hirshfeld_spins": {"F209": 0.28, "Si100": 0.22, "H210": 0.2, "Ge93": 0.09}, "localised orbitals over the valence edge of Si₀.₅Ge₀.₅": [{"eV": 0.64, "spin": "down", "filling": 0.0, "largest_shares": {"H210": 0.21, "F209": 0.17, "Si100": 0.15, "Ge93": 0.09}}]}, "end": {"iao_charges": {"F209": -0.54, "H210": -0.06, "Si100": 0.6}, "hirshfeld_spins": {"Si87": 0.43}, "localised orbitals over the valence edge of Si₀.₅Ge₀.₅": [{"eV": 0.51, "spin": "down", "filling": 0.0, "largest_shares": {"Si87": 0.35}}]}}, "ends_in_HSE06": {"start": [{"atom": "F209", "bonds_angstrom": {"H210": 0.948}}, {"atom": "H210", "bonds_angstrom": {"F209": 0.948}}, {"atom": "Si100", "bonds_angstrom": {"Si105": 2.296, "Si92": 2.299, "Ge93": 2.381}, "bond_angles_degrees": [100.1, 113.3, 115.9]}], "end": [{"atom": "F209", "bonds_angstrom": {"Si100": 1.615}}, {"atom": "H210", "bonds_angstrom": {"Ge93": 1.568}}, {"atom": "Si100", "bonds_angstrom": {"F209": 1.615, "Si105": 2.299, "Si92": 2.314, "Ge93": 2.389}, "bond_angles_degrees": [97.3, 105.8, 106.7, 108.8, 118.3, 119.0]}]}, "near_atoms_in_HSE06_angstrom": {"start": {"H210": [0.17, 1.79, 0.61], "F209": [0.84, 1.23, 0.97], "Si100": [0.84, -1.32, -0.59], "O107": [-2.07, 0.86, -1.33], "O108": [-0.87, 2.64, -0.24], "Ge93": [2.47, -0.02, -1.74], "Si97": [-2.38, 2.0, -0.23], "O197": [-2.82, 1.25, 1.13], "Si105": [2.16, -2.31, 1.0], "Si92": [-0.32, -2.75, -1.98], "Si90": [-0.12, 3.0, -1.75], "O174": [2.76, -1.04, 1.85], "Ge82": [1.03, 1.38, -3.11], "O172": [1.53, 0.73, 3.56], "O192": [-2.41, -0.13, 3.3], "Si135": [2.51, -0.52, 3.37], "O171": [3.73, 2.04, 0.76], "O190": [-2.04, -3.7, 0.76], "O200": [1.6, -3.37, 2.13], "Si101": [4.18, 1.16, -0.53], "O203": [1.89, 3.97, 0.7], "O157": [0.13, 2.94, 3.61], "Si127": [1.59, 2.31, 3.85], "Si98": [1.1, 4.6, -0.58], "Si123": [3.18, 3.38, 1.46], "O188": [2.71, 3.03, 2.94], "Si87": [3.77, -1.35, -3.27]}, "top, those over 0.1 Å from the start": {"H210": [0.0, 0.0, 0.0], "F209": [-0.61, -0.87, 0.73], "O172": [1.53, 0.8, 3.36]}, "end, those over 0.1 Å from the start": {"H210": [1.28, 1.35, -0.15], "F209": [-0.52, -0.78, 0.48], "Si100": [0.66, -1.44, -0.4], "Ge93": [2.03, 0.38, -1.13], "O172": [1.54, 0.8, 3.38], "O171": [3.86, 2.06, 0.88], "O200": [1.73, -3.44, 2.21], "O188": [2.69, 3.14, 2.95]}}, "run_times": ["r²SCAN relaxation in our DFT code (208 atoms): 57 s on 16 vCPUs (AMD EPYC).", "r²SCAN single point with a search for lower states in our DFT code, 6 runs (207 to 209 atoms): 113 to 305 s each on 16 vCPUs (AMD EPYC, AMD EPYC 9755, Intel Xeon).", "sketches of the reaction's routes from a model of springs: 5 s on 2 vCPUs (AMD EPYC).", "searches for saddles and their ends with a learned potential, and not DFT (209 atoms): 64 s on one shared H100.", "r²SCAN single point in our DFT code, 5 runs (209 atoms): 65 to 230 s each on 16 vCPUs (AMD EPYC, Intel Xeon).", "r²SCAN relaxation of a reaction's end in our DFT code, 12 runs (207 to 209 atoms): 114 to 516 s each on 16 vCPUs (AMD EPYC, AMD EPYC 9755, Intel Xeon, Intel Xeon 6975P-C).", "search of the reaction's routes with the learned potential PET-MAD (209 atoms): 810 s on 16 vCPUs (AMD EPYC).", "r²SCAN elastic band in our DFT code (209 atoms): 2,054 s on 32 vCPUs (AMD EPYC).", "HSE06 relaxation in our DFT code (208 atoms): 292 s on 16 vCPUs (AMD EPYC).", "HSE06 single point with a search for lower states in our DFT code, 2 runs (207 to 208 atoms): 30 to 31 s each on one H200.", "HSE06 relaxation of a reaction's end in our DFT code, 3 runs (208 to 209 atoms): 279 to 1,252 s each on 16 vCPUs (AMD EPYC, Intel Xeon).", "HSE06 elastic band in our DFT code (209 atoms): 9,635 s on 32 vCPUs (Intel Xeon).", "HSE06 single point with a search for lower states in our DFT code, 3 runs (209 atoms): 37 to 55 s each on one H100.", "HSE06 relaxation of a reaction's end in our DFT code (207 atoms): 18 s on one H200.", "HSE06 single point with a search for lower states in our DFT code (208 atoms): 997 s on 32 vCPUs (Intel Xeon).", "HISS single point with a search for lower states in our DFT code, 4 runs (208 to 209 atoms): 48 to 69 s each on one H100.", "HISS single point with a search for lower states in our DFT code (207 atoms): 57 s on one H200.", "HISS single point with a search for lower states in our DFT code (208 atoms): 601 s on 32 vCPUs (AMD EPYC).", "RPBE single point with a search for lower states in our DFT code, 6 runs (207 to 209 atoms): 73 to 294 s each on 16 vCPUs (AMD EPYC, Intel Xeon).", "r²SCAN+rVV10 single point with a search for lower states in our DFT code, 6 runs (207 to 209 atoms): 103 to 458 s each on 16 vCPUs (AMD EPYC, AMD EPYC 9755, Intel Xeon, Intel Xeon 6975P-C).", "LC-ωPBE single point with a search for lower states in our DFT code, 4 runs (208 to 209 atoms): 68 to 112 s each on one H100.", "LC-ωPBE single point with a search for lower states in our DFT code, 2 runs (207 to 208 atoms): 62 to 68 s each on one H200.", "r²SCAN displacements of hydrogen in our DFT code, 3 runs (209 atoms): 504 to 979 s each on 16 vCPUs (AMD EPYC 9755, Intel Xeon 6975P-C)."]}